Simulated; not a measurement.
{"formula": "La5AuAl19", "space_group": "I4mm", "property": "electric field gradients and quadrupole couplings", "method": {"name": "r²SCAN", "program": "dft", "known_error": "In our tests on 74 crystals, 83 quadrupole couplings of various elements lay typically 10% from the measured ones, and within 25% four times in five, though small ones can be far off."}, "notes": ["Spin–orbit coupling is left out, which can move the gradients at and beside Au. In our tests it moved some heavy elements' by next to nothing, and Bi's in Bi₂Se₃ by over half."], "caution": "Some of these results are doubtful; see the notes after them.", "values": {"sites": null}, "structure": {"cell": {"a": 4.364, "c": 55.507}, "sites": [["La", "2a", 0, 0, 0], ["La", "2a", 0, 0, 0.1982], ["La", "2a", 0, 0, 0.3997], ["La", "2a", 0, 0, 0.5976], ["La", "2a", 0, 0, 0.7989], ["Au", "2a", 0, 0, 0.4743], ["Al", "2a", 0, 0, 0.0745], ["Al", "2a", 0, 0, 0.1207], ["Al", "2a", 0, 0, 0.2757], ["Al", "2a", 0, 0, 0.3219], ["Al", "2a", 0, 0, 0.5194], ["Al", "2a", 0, 0, 0.675], ["Al", "2a", 0, 0, 0.7214], ["Al", "2a", 0, 0, 0.8759], ["Al", "2a", 0, 0, 0.9219], ["Al", "4b", 0, 0.5, 0.0476], ["Al", "4b", 0, 0.5, 0.1479], ["Al", "4b", 0, 0.5, 0.2486], ["Al", "4b", 0, 0.5, 0.3489], ["Al", "4b", 0, 0.5, 0.4499]], "relaxed_in": "r²SCAN", "starting_structure": "a guess, made by putting other elements into another crystal's structure, and relaxing or resizing it with learned potentials"}, "ground_state": {"method": "r²SCAN", "program": "dft", "energy_above_hull_meV_per_atom": 5, "magnetic_order": "none"}, "notes_on_the_results": {"notes": ["The gradients are for atoms at rest. Vzz is the tensor's principal value of largest size, in 10²¹ V/m², and η its asymmetry. C_Q is the size of eQVzz/h, for ¹⁹⁷Au, which has spin 3/2 and Q = +547 mb (Stone, IAEA, INDC(NDS)-0833, 2021). A site's number counts its element's sites in the structure's order. None is given as a value, since a gradient at Au didn't settle.", "The gradient at Au didn't settle, since its Vzz of about +1.04 changes by 0.35 on a coarser mesh of k-points.", "Vzz at other sites: La1 +6.52, La2 +4.00, La3 +5.05, La4 +3.42, La5 +3.87, Al1 +0.07, Al2 +0.02, Al3 +0.04, Al4 +0.13, Al5 −0.54, Al6 +0.16, Al7 +0.19, Al8 −0.30, Al9 −0.27, Al10 −2.02, Al11 −1.63, Al12 −1.63, Al13 −1.72, Al14 +1.75. Vzz at Al1, Al3, Al4, Al6 and Al7 is unsure, since it changes much with the k-points.", "At another element's site that isn't called unsure, a coarser mesh of k-points may change the gradient by up to a quarter, or by 0.04 × 10²¹ V/m² where it is small."]}, "run_times": {"this_property": ["r²SCAN single point with electric field gradients, 2 runs (25 atoms, 800 eV cutoff): 95 s (121 k-points) and 1.9 min (225 k-points) on 16 vCPUs (AMD EPYC)."]}}